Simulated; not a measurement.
{"formula": "Cu2Se", "space_group": "P42_12", "property": "optical response and colour of a metal", "method": {"name": "r²SCAN", "program": "dft", "known_error": "In our tests on 21 metals, its reflectance near 633 nm missed the measured one by 4 percentage points in the median, but by 19 to 28 in copper, TiN and AuAl₂, and in an earlier test by 38 in VN."}, "notes": ["The spectrum is that of independent particles, without local fields or spin–orbit coupling. The free electrons' damping isn't calculated, but taken as 0.1 eV. The transitions between bands are smeared by 0.1 eV, and their lifetimes, which would smooth peaks and dips, are left out.", "A reflectance is a flat surface's at normal incidence, and the colour is that of its mirror reflection in daylight. They and ε are means over polarisations. The film is free-standing and has that mean ε, and the sunlight is AM1.5G. The sphere is far smaller than the wavelength, and a value for a range is a mean over photon energy.", "r²SCAN puts the filled d bands of Cu too high, so any transitions from them begin too low, in a true metal by some tenths of an eV. Local fields would change ε most for light polarised perpendicular to its layers.", "The remaining notes are on the crystal's structure and ground state.", "r²SCAN puts Cu's and Ag's filled d levels too high, so such a compound's gap is typically 0.6 to 1.1 eV too narrow, and can close."], "caution": "Some of these results are doubtful; see the notes after them.", "values": {"unscreened_plasma_energy_of_free_electrons_eV": null, "polarisation_of_plasmon_and_onset": "none, as they are those of the mean ε", "lowest_plasmon_eV": null, "interband_onset_eV": null, "reflectance_percent": {"450 nm": 33, "550 nm": 30, "633 nm": 30, "650 nm": 31}, "permittivity_at_633_nm": {"ε1": 7.5, "ε2": 5.5}, "interband_ε2": {"0.5 eV": 16, "0.75 eV": 9.5, "1 eV": 7.2, "1.25 eV": 6.2, "1.5 eV": 6.1, "2 eV": 5.3, "3 eV": 8.7, "5 eV": 5.9}, "colour_CIELAB": {"L*": 62, "a*": 1, "b*": -3, "C*": 3}, "sunlight_absorbed_by_an_opaque_piece_percent": 68, "daylight_through_a_10_nm_film_percent": 54, "width_of_hyperbolic_range_eV": 0.0, "absorption_of_a_small_sphere_in_water_um2_per_um3": {"400 to 700 nm": 8.8, "700 to 1350 nm": 4.3}, "mean_interband_ε2_from_800_to_2500_nm": 8.2}, "structure": {"cell": {"a": 4.944, "c": 4.665}, "sites": [["Cu", "4e", 0.1848, 0.1848, 0], ["Se", "2c", 0, 0.5, 0.3171]], "relaxed_in": "r²SCAN", "starting_structure": "a calculated one from the Open Quantum Materials Database"}, "ground_state": {"method": "r²SCAN", "program": "dft", "energy_above_hull_meV_per_atom": 39, "magnetic_order": "none"}, "notes_on_the_results": {"notes": ["In this method it is a semimetal, whose few free carriers depend on how the Fermi level is smeared. Their plasma energy comes out about 0.5 eV (0.6 across c and 0.2 along c), which is too rough to count as a value, and the plasmon gets none either.", "Up to 8 eV, the mean ε₂ of the transitions between bands has local peaks of 12 at 3.5 eV and 7.3 at 6.6 eV. It is already over 1 at 0.3 eV, the lowest energy that is looked at, so no onset is given.", "At 633 nm, depending on the polarisation, it reflects 32% across c and 28% along c, a contrast of 4 points.", "The absorption of a small sphere of it in water has no strong, clear peak between 0.5 and 5 eV, but rises to 58 μm² per μm³ by 5 eV. The sphere's plasmon needs ε₁ near −3.5 and a small ε₂.", "From 4.83 eV to 5.14 eV, ε₁ is negative for one polarisation and positive for another, and that is the widest of several such stretches. But to count as hyperbolic it has to be larger in size than ε₂ in both, and no such range is 0.05 eV wide. Within that stretch it comes nearest at 4.96 eV, where ε is 1.2 + 5.5i across c and −0.58 + 7.2i along c.", "The remaining notes are on the crystal's structure and ground state.", "The crystal's relaxation began in space group P2_1 with 6 atoms in the primitive cell, and ended within 0.03 Å of the higher symmetry of space group P42_12."]}, "run_times": {"this_property": ["r²SCAN single point with independent-particle optics (6 atoms, 500 k-points, 89 bands, k·p interpolation between the k-points): 67 s on 4 vCPUs (Intel Xeon)."]}}